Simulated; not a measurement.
{"formula": "NaSrAlF6", "space_group": "Pna2_1", "property": "electric field gradients and quadrupole couplings", "method": {"name": "r²SCAN", "program": "dft", "known_error": "In our tests on 74 crystals, 83 quadrupole couplings of various elements lay typically 10% from the measured ones, and within 25% four times in five, though small ones can be far off."}, "notes": ["The gradients are for atoms at rest. Vzz is the tensor's principal value of largest size. A coupling is the size of eQVzz/h, for the isotope's tabulated quadrupole moment Q (Stone, IAEA, INDC(NDS)-0833, 2021). A site's number counts its element's sites in the structure's order.", "The remaining notes are on the crystal's structure and ground state.", "The gap of a halide in r²SCAN is typically 25 to 35% too narrow, by our tests."], "caution": "Some of these results are doubtful; see the notes after them.", "structure": {"cell": {"a": 18.163, "b": 5.28, "c": 9.414}, "sites": [["Na", "4a", 0.0672, 0.2334, 0], ["Na", "4a", 0.1864, 0.742, 0.096], ["Sr", "4a", 0.1135, 0.7422, 0.7303], ["Sr", "4a", 0.1352, 0.2408, 0.3669], ["Al", "4a", 0.0057, 0.7326, 0.1246], ["Al", "4a", 0.246, 0.2467, 0.9704], ["F", "4a", 0.0353, 0.0106, 0.5244], ["F", "4a", 0.037, 0.4542, 0.2185], ["F", "4a", 0.0602, 0.4773, 0.539], ["F", "4a", 0.0585, 0.1999, 0.7639], ["F", "4a", 0.0693, 0.6662, 0.9788], ["F", "4a", 0.0749, 0.9401, 0.1937], ["F", "4a", 0.1793, 0.0312, 0.9006], ["F", "4a", 0.1824, 0.3026, 0.1171], ["F", "4a", 0.189, 0.6898, 0.3311], ["F", "4a", 0.1901, 0.9651, 0.5562], ["F", "4a", 0.2107, 0.5191, 0.8774], ["F", "4a", 0.211, 0.4922, 0.5682]], "relaxed_in": "r²SCAN", "starting_structure": "a measured one from the Crystallography Open Database"}, "values": {"sites": {"Na1": {"Vzz_1e21_V_per_m2": 0.69, "asymmetry": 0.64, "isotope": "23Na", "quadrupole_coupling_size_MHz": 1.74, "highest_NQR_line_MHz": 0.927}, "Na2": {"Vzz_1e21_V_per_m2": -0.73, "asymmetry": 0.88, "isotope": "23Na", "quadrupole_coupling_size_MHz": 1.84, "highest_NQR_line_MHz": 1.03}, "Sr1": {"Vzz_1e21_V_per_m2": -5.41, "asymmetry": 0.57, "isotope": "87Sr", "quadrupole_coupling_size_MHz": 39.9, "highest_NQR_line_MHz": 6.47}, "Sr2": {"Vzz_1e21_V_per_m2": -4.78, "asymmetry": 0.74, "isotope": "87Sr", "quadrupole_coupling_size_MHz": 35.3, "highest_NQR_line_MHz": 5.61}, "Al1": {"Vzz_1e21_V_per_m2": 0.163, "asymmetry": 0.59, "Vzz_axis": "at 55° to its shortest bond (to F)", "isotope": "27Al", "quadrupole_coupling_size_MHz": 0.577, "highest_NQR_line_MHz": 0.163}, "Al2": {"Vzz_1e21_V_per_m2": 0.23, "asymmetry": 0.64, "Vzz_axis": "at 42° to its shortest bond (to F)", "isotope": "27Al", "quadrupole_coupling_size_MHz": 0.82, "highest_NQR_line_MHz": 0.23}, "F1": {"Vzz_1e21_V_per_m2": 4.56, "asymmetry": 0.34}, "F2": {"Vzz_1e21_V_per_m2": 6.06, "asymmetry": 0.33}, "F3": {"Vzz_1e21_V_per_m2": 4.99, "asymmetry": 0.46}, "F4": {"Vzz_1e21_V_per_m2": 5.01, "asymmetry": 0.6}, "F5": {"Vzz_1e21_V_per_m2": 6.06, "asymmetry": 0.24}, "F6": {"Vzz_1e21_V_per_m2": 6.61, "asymmetry": 0.09}, "F7": {"Vzz_1e21_V_per_m2": 6.45, "asymmetry": 0.16}, "F8": {"Vzz_1e21_V_per_m2": 6.09, "asymmetry": 0.23}, "F9": {"Vzz_1e21_V_per_m2": 5.18, "asymmetry": 0.49}, "F10": {"Vzz_1e21_V_per_m2": 4.89, "asymmetry": 0.45}, "F11": {"Vzz_1e21_V_per_m2": 6.12, "asymmetry": 0.34}, "F12": {"Vzz_1e21_V_per_m2": 4.54, "asymmetry": 0.38}}}, "ground_state": {"method": "r²SCAN", "program": "dft", "energy_above_hull_meV_per_atom": 0, "magnetic_order": "none"}, "notes_on_the_results": {"notes": ["By Löwdin's projections, Al1's p orbital along the axis of Vzz holds 0.37 electrons, and the two across it 0.38 each on average; Al2's p orbital along the axis of Vzz holds 0.37 electrons, and the two across it 0.39 each on average. These counts move charge from anions to cations, so they compare only between sites with like neighbours, and to about 0.03 electron. In our tests an imbalance of under 0.2 electron followed the gradient poorly.", "Where the asymmetry is near 1, Vzz's sign and axis say little."]}, "run_times": {"this_property": ["r²SCAN single point with electric field gradients (72 atoms, 40 k-points): 1.8 min on 16 vCPUs (Intel Xeon).", "r²SCAN single point (72 atoms, 40 k-points): 2.8 min on 16 vCPUs (Intel Xeon).", "Together these used 73 vCPU-minutes."]}}